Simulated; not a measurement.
{"formula": "Sr6SeS5", "space_group": "C2/m", "property": "point defect", "of": {"defect": "S on Se's site"}, "method": {"name": "r²SCAN+rVV10 supercell at one k-point, searched from several starting structures in PBEsol, corrected for its size, and set against HSE06's band edges", "program": "VASP 6.6.1, with our DFT code for the band edges and the permittivity, and pydefect 0.10.1 for the correction"}, "notes": ["Charges from +2 to −2 were calculated, in a supercell of 48 atoms whose images lie 11.3 Å apart. There, at one mean-value k-point, away from Γ, VASP relaxed 16 defect structures with PBEsol, and then, with r²SCAN+rVV10, the best at each charge that the defect held. A relaxation stops, often at its first step in the second functional, once it is predicted to gain under 4 meV more in the first or 8 meV in the second, and that gain is counted. One that runs out of steps may have up to 50 meV left. The size correction (after Kumagai and Oba) uses a static permittivity of 10.3.", "An electron that might trap itself beside it wasn't sought. Only the nearest neighbours are listed, so longer bonds may be left out. HSE06 often makes so wide a gap too narrow, by a few tenths of an eV or, in the widest, by over 2 eV, so levels may lie further from one edge or both than is given, and one just inside the true gap may be missed. The edges' error also passes into the formation energies of charged states, and of those with a shallow or localised carrier.", "The remaining notes are on the crystal's structure and ground state.", "The gap in r²SCAN+rVV10 is typically 20 to 30% too narrow, by our tests."], "caution": "Some of these results are doubtful; see the notes after them.", "values": {"host_band_gap_eV": 3.35, "stable_charges": [0], "transition_levels": [], "formation_energy_with_fermi_level_at_valence_band_top_eV": {"0": -0.03}, "formation_energy_with_fermi_level_in_mid_gap_eV": -0.03, "growth_for_these_energies": {"favours_the_defect": "most", "chemical_potentials_from_elements_at_0_K_eV": {"S": -4.98, "Se": -4.78}, "in_equilibrium_with": ["solid SrS from the Materials Project", "solid SrSe from the Materials Project"]}}, "structure": {"cell": {"a": 7.416, "b": 12.844, "c": 7.414, "beta": 109.48}, "sites": [["Sr", "4i", 0.2543, 0, 0.7466], ["Sr", "8j", 0.2464, 0.3306, 0.7477], ["Se", "2a", 0, 0, 0], ["S", "2d", 0, 0.5, 0.5], ["S", "4g", 0, 0.3333, 0], ["S", "4h", 0, 0.1659, 0.5]], "relaxed_in": "r²SCAN+rVV10", "starting_structure": "a calculated one from the Alexandria database"}, "ground_state": {"method": "r²SCAN+rVV10", "program": "our DFT code", "energy_above_hull_meV_per_atom": 4, "magnetic_order": "none"}, "notes_on_the_results": {"notes": ["Aligned by the mean electrostatic potential, HSE06's valence-band top lies 0.38 eV below r²SCAN+rVV10's, and its conduction-band bottom 0.21 eV above r²SCAN+rVV10's, whose gap is 2.76 eV with the supercell's settings. Unless it is said below, a deep level stays put while those edges move, so its depth changes by that edge's shift.", "The defect is neutral at every Fermi level, with no level in the gap.", "At a charge of 0, it has 6 Sr at 3.02 Å, where Se had 6 Sr at 3.07 Å.", "These energies put the crystal 4 meV per atom above its competing phases of other formulas, which is within the functional's error, so it is taken as level with them, which narrows the chemical potentials' range or fixes them.", "With the Fermi level at the valence-band top, the formation energy is 1.10 eV at a charge of +2. By these runs that charge is never stable, and in a larger cell the defect may not keep it.", "When neutral it costs about nothing, so it mixes freely with the host."], "on_the_method": {"known_error": "This sort of defect wasn't checked systematically, but donors' levels deeper than 0.1 eV were 0.4 eV from measured ones on average, and anion vacancies' 0.6 eV; formation energies were 0.5 eV off for Schottky and Frenkel pairs, nearly all in halides, and a like calculation of neutral oxygen vacancies was 0.8 eV off."}}, "run_times": {"this_property": ["Our DFT code, r²SCAN single point, 2 runs (12 atoms): 9 s (3×3×3 k-mesh) and 21 s (5×5×5 k-mesh) on 4 vCPUs (AMD EPYC).", "Our DFT code, r²SCAN single point with band energies (12 atoms, 3×3×3 k-mesh, bands at 77 k-points): 9 s on 16 vCPUs (AMD EPYC).", "Our DFT code, r²SCAN single point with band energies, 2 runs (12 atoms, 3×3×3 k-mesh): 11 s (bands at 17 k-points) and 13 s (bands at 18 k-points) on 4 vCPUs (AMD EPYC).", "Our DFT code, HSE06 single point with band energies, 2 runs (12 atoms, 3×3×3 k-mesh): 45 s (bands at 3 k-points) and 54 s (bands at 1 k-point) on 16 vCPUs (AMD EPYC).", "Our DFT code, r²SCAN single point with band energies (12 atoms, 4×4×4 k-mesh, bands at 4 k-points): 11 s on 4 vCPUs (AMD EPYC).", "Our DFT code, r²SCAN DFPT Γ-point phonons, permittivity and Born charges with their ground state (12 atoms, 3×3×3 k-mesh, further k-points of its own for the field's response): 36 s on 16 vCPUs (AMD EPYC).", "pydefect, finite-size charge corrections, 15 runs: 1 to 2 s each on 4 vCPUs, summing to 29 s.", "Its runs, timed or not, include those on the perfect crystal, and any on an element, but not those behind its hull of competing phases."]}}